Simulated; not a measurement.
{"material": "amorphous SiO₂/largely crystalline HfO₂ with an oxide layer of 75% Ta and 25% Al", "family": "dipole layers between amorphous silica and largely crystalline hafnia", "design": {"dopant": "Al", "codopant": "Ta", "share": 75}, "added_cations_1e14_per_cm2": {"Al": 1.81, "Ta": 5.44}, "method": "Learned potentials made this structure. NEP89 quenched the two films, and PET-MAD relaxed them, and then, with every mass set to 25 u, melted the middle of the stack at 5000 K, held it at 3200 K for 4.5 ps, cooled it to 1400 K in 9 ps and then to 100 K, and relaxed it. r²SCAN at 500 eV (PAW, Γ point, dipole correction) then relaxed it for up to 12 steps, towards 0.12 eV/Å. Atoms tagged 0 stayed where the potentials put them, and those tagged 2 moved as one body. The undoped stacks' and crystalline oxides' values were calculated beforehand in the DFT code, with the same PAW files. A threshold shift is the vacuum step of a blank, which is the same stack with a layer of HfO₂, less this stack's.", "check_against_measurements": "This method missed its check: for six elements, differences between mean shifts were 0.32 V off, where 0.25 was allowed and predicting no change gives 0.44. That supports a large change's direction, and not its size. The other quantities are unchecked. Measured with Al alone, in other stacks: +40 mV for each 10¹⁴/cm² (Suarez-Segovia et al., IEEE Electron Device Letters), and +0.12 V for 0.56 nm of its oxide (Zheng et al., IEEE Transactions on Electron Devices, 2022).", "limits": "There is no silicon channel, gate metal or fixed charge, and the layer was put at the interface by hand. The potentials have no explicit long-range electrostatics. PET-MAD's energies favour large dipoles more than r²SCAN's do, so it probably exaggerates differences between layers. The slab's free faces can set its gap. The melt's height is fixed by an assumed volume for each oxide, which the added thickness mostly repeats.", "note": "This is one small glass. Its step scatters from glass to glass by 0.6 to 1.2 V, depending on the layer, so only the mean of many is a prediction. A state's shares are as the DFT code divides it among the atoms, and another division would give other shares.", "zero_of_the_shifts": "The blank only adds HfO₂ to HfO₂, which should shift nothing, yet its vacuum step lies 0.26 ± 0.05 V from that of the stack with no layer, for an unknown cause. So the zero of these shifts is unsure by about that much, and those from the blank were mostly more negative than the measured ones.", "threshold_shift_of_all_cells_V": {"mean": 0.017, "standard_error": 0.079, "cells": 126, "mean_from_the_stack_with_no_layer": 0.278}, "r2SCAN": {"vacuum_step_hafnia_less_silica_eV": -1.669, "slab_gap_eV": 3.828, "highest_filled_state_shares": {"O": 0.95, "Si": 0.0, "Hf": 0.05, "Al": 0.0, "Ta": 0.0}, "lowest_empty_state_shares": {"O": 0.34, "Si": 0.0, "Hf": 0.08, "Al": 0.0, "Ta": 0.58}, "threshold_shift_V": -0.026, "largest_force_left_eV_per_angstrom": 0.769, "dopants": {"Al": {"effective_coordination_number": 4.18, "oxygen_bond_angstrom": 1.795, "share_of_its_oxygens_on_Si": 0.33, "share_of_its_oxygens_on_Hf": 0.44}, "Ta": {"effective_coordination_number": 5.06, "oxygen_bond_angstrom": 1.943, "share_of_its_oxygens_on_Si": 0.08, "share_of_its_oxygens_on_Hf": 0.54}}, "Si_O_Si_bridges": 46, "oxygens_on_one_Si": 4, "O_O_bonds": 0}, "structure_from_the_learned_potentials": {"cell_angstrom": [10.5, 10.5, 29.0], "elements": "O O O O O Si Si O O O O O O O Si O O Si O O O Si Si Si Si O O Si O O O Si O Si O O O O O O O Si O O O Si O Si O O Si Si O O Si O Si O O Si Si O O O Si O Si O O Si O Si O O O O Hf Hf O Hf Hf O O O O O O O O Hf O O Hf Hf O Hf O Hf Hf O O O Hf O Hf Hf O Hf O Hf O O O O Hf O Hf Hf O Hf O Hf O Hf O O O O O O O O O O O O O O O Hf Hf Hf O O O Al Ta O O Ta O O O Ta O Ta O O Ta O O O O O Ta Al O O O O", "tags": "00010000110000011110000101110100111110010010011010111110110100111001111021121221221111122221212221111121122211212212122211121112221211222121211211111111111111111111111111", "positions_angstrom": [[8.595, 2.858, 5.042], [7.49, 2.323, 7.352], [4.572, 2.184, 7.636], [4.486, 6.262, 11.835], [8.938, 7.068, 8.293], [7.246, 3.088, 5.943], [4.482, 1.883, 6.047], [7.182, 4.684, 6.225], [6.666, 1.716, 12.989], [4.602, 0.179, 9.274], [0.291, 10.341, 7.706], [3.583, 8.041, 5.59], [9.866, 8.601, 6.0], [5.073, 6.066, 6.154], [10.054, 2.414, 5.644], [10.115, 4.534, 11.253], [1.948, 5.57, 11.821], [4.575, 1.79, 9.206], [3.2, 2.278, 9.975], [5.875, 2.416, 5.363], [7.478, 7.368, 6.192], [3.532, 6.531, 6.194], [8.811, 2.454, 8.274], [4.413, 7.857, 11.677], [6.568, 6.095, 6.728], [8.642, 3.694, 9.274], [2.412, 10.019, 10.617], [3.263, 2.334, 11.606], [2.935, 6.519, 7.714], [3.444, 4.965, 9.755], [10.207, 0.818, 5.306], [3.209, 9.513, 6.177], [3.872, 3.765, 12.093], [9.955, 8.662, 11.451], [0.578, 9.35, 12.364], [5.575, 3.108, 16.336], [9.02, 1.146, 9.201], [2.65, 5.409, 5.38], [6.499, 6.269, 8.349], [5.794, 2.238, 10.217], [4.184, 0.282, 5.802], [2.167, 3.931, 5.921], [0.99, 5.766, 9.374], [8.343, 9.506, 7.819], [10.048, 2.59, 7.254], [7.658, 6.862, 9.296], [4.327, 1.185, 12.07], [9.527, 10.202, 8.716], [8.014, 5.894, 10.495], [0.786, 3.398, 5.218], [3.448, 5.141, 11.37], [2.157, 9.694, 12.259], [9.946, 9.338, 9.991], [4.14, 8.216, 10.097], [0.599, 5.761, 10.95], [2.064, 4.099, 7.555], [3.483, 9.537, 9.398], [3.193, 8.474, 12.556], [1.741, 9.798, 5.582], [8.578, 4.403, 10.728], [8.673, 8.107, 7.024], [3.147, 9.31, 7.78], [10.37, 7.126, 11.332], [5.834, 8.373, 12.255], [7.056, 8.986, 11.384], [3.262, 2.797, 5.516], [2.335, 5.307, 8.626], [7.146, 8.234, 9.959], [6.683, 0.009, 11.104], [5.928, 1.335, 11.624], [8.491, 8.835, 12.133], [0.245, 10.005, 6.116], [4.032, 2.672, 23.892], [0.424, 7.918, 18.4], [2.7, 0.833, 17.865], [1.59, 2.672, 23.952], [9.22, 0.84, 19.775], [2.739, 4.421, 23.527], [9.24, 7.921, 21.938], [1.17, 9.91, 18.376], [0.151, 6.17, 22.428], [9.28, 9.676, 23.888], [0.314, 1.281, 18.501], [2.692, 2.894, 19.328], [3.692, 9.442, 15.745], [5.082, 9.64, 20.362], [0.968, 9.876, 16.271], [9.28, 2.676, 23.89], [6.838, 2.673, 23.945], [2.738, 0.921, 23.526], [6.519, 0.924, 22.127], [5.311, 6.203, 20.313], [7.985, 4.423, 23.519], [3.955, 4.268, 19.935], [1.59, 9.67, 23.951], [0.153, 2.673, 22.422], [9.242, 0.929, 21.934], [1.608, 2.621, 17.646], [4.101, 0.787, 19.532], [7.884, 9.54, 19.797], [1.907, 1.829, 15.568], [9.361, 9.909, 17.767], [2.739, 7.92, 23.528], [5.498, 7.963, 18.337], [1.412, 6.206, 18.506], [5.401, 6.174, 22.418], [6.515, 4.424, 22.128], [7.986, 7.922, 23.52], [3.096, 7.496, 17.775], [7.048, 9.826, 17.95], [3.992, 0.924, 21.94], [7.818, 0.647, 16.173], [6.839, 6.174, 23.943], [4.032, 9.676, 23.897], [9.245, 7.975, 19.705], [3.99, 7.927, 21.941], [4.001, 7.953, 19.806], [7.988, 0.924, 23.517], [1.267, 0.922, 22.136], [0.154, 9.671, 22.421], [8.119, 6.224, 20.106], [9.379, 4.509, 19.744], [7.771, 4.215, 18.477], [5.401, 2.673, 22.419], [4.993, 4.892, 18.291], [9.542, 3.053, 16.607], [5.087, 2.601, 20.267], [1.265, 4.424, 22.141], [1.592, 6.171, 23.958], [4.035, 6.174, 23.894], [10.475, 9.702, 20.233], [6.84, 9.674, 23.946], [6.425, 8.473, 16.098], [2.706, 9.541, 19.645], [9.236, 4.429, 21.935], [3.988, 4.427, 21.938], [9.28, 6.172, 23.899], [9.897, 2.691, 20.359], [1.267, 7.917, 22.139], [7.526, 2.633, 16.973], [5.401, 9.674, 22.422], [6.703, 6.099, 18.74], [9.604, 3.032, 13.524], [6.517, 7.924, 22.129], [7.716, 1.406, 18.598], [7.81, 2.937, 13.318], [0.834, 2.248, 13.948], [8.063, 7.58, 17.952], [0.08, 6.196, 20.193], [9.498, 10.212, 15.854], [9.551, 5.87, 16.563], [5.37, 0.328, 18.087], [8.403, 5.919, 14.42], [4.558, 8.007, 16.49], [7.659, 3.772, 11.833], [4.638, 4.687, 16.472], [6.576, 5.828, 16.594], [7.72, 3.516, 15.011], [8.024, 6.971, 15.926], [0.541, 4.373, 18.43], [2.775, 6.049, 19.89], [10.175, 0.78, 14.435], [0.847, 4.043, 14.793], [4.313, 6.402, 15.522], [9.516, 4.402, 15.244], [2.378, 0.059, 15.384], [1.769, 2.314, 12.289], [2.876, 4.263, 16.876], [8.966, 8.564, 15.249], [2.248, 0.171, 13.599]]}, "structure_after_r2SCAN": {"cell_angstrom": [10.5, 10.5, 29.0], "elements": "O O O O O Si Si O O O O O O O Si O O Si O O O Si Si Si Si O O Si O O O Si O Si O O O O O O O Si O O O Si O Si O O Si Si O O Si O Si O O Si Si O O O Si O Si O O Si O Si O O O O Hf Hf O Hf Hf O O O O O O O O Hf O O Hf Hf O Hf O Hf Hf O O O Hf O Hf Hf O Hf O Hf O O O O Hf O Hf Hf O Hf O Hf O Hf O O O O O O O O O O O O O O O Hf Hf Hf O O O Al Ta O O Ta O O O Ta O Ta O O Ta O O O O O Ta Al O O O O", "tags": "00010000110000011110000101110100111110010010011010111110110100111001111021121221221111122221212221111121122211212212122211121112221211222121211211111111111111111111111111", "positions_angstrom": [[8.595, 2.858, 5.042], [7.49, 2.323, 7.352], [4.572, 2.184, 7.636], [4.601, 6.154, 11.748], [8.938, 7.068, 8.293], [7.246, 3.088, 5.943], [4.482, 1.883, 6.047], [7.182, 4.684, 6.225], [6.739, 1.589, 12.927], [4.732, 0.103, 9.227], [0.291, 10.341, 7.706], [3.583, 8.041, 5.59], [9.866, 8.601, 6.0], [5.073, 6.066, 6.154], [10.054, 2.414, 5.644], [10.186, 4.494, 11.233], [2.012, 5.57, 11.816], [4.662, 1.715, 9.158], [3.267, 2.181, 9.872], [5.875, 2.416, 5.363], [7.478, 7.368, 6.192], [3.532, 6.531, 6.194], [8.811, 2.454, 8.274], [4.483, 7.745, 11.569], [6.568, 6.095, 6.728], [8.687, 3.716, 9.235], [2.496, 9.949, 10.521], [3.338, 2.224, 11.485], [2.935, 6.519, 7.714], [3.441, 4.905, 9.731], [10.207, 0.818, 5.306], [3.209, 9.513, 6.177], [3.875, 3.668, 12.025], [9.972, 8.623, 11.421], [0.648, 9.324, 12.258], [5.71, 2.572, 15.933], [9.022, 1.147, 9.204], [2.65, 5.409, 5.38], [6.499, 6.269, 8.349], [5.87, 2.194, 10.164], [4.184, 0.282, 5.802], [2.167, 3.931, 5.921], [1.012, 5.8, 9.384], [8.343, 9.506, 7.819], [10.048, 2.59, 7.254], [7.68, 6.805, 9.299], [4.412, 1.094, 11.96], [9.527, 10.202, 8.716], [8.019, 5.828, 10.498], [0.786, 3.398, 5.218], [3.486, 5.072, 11.339], [2.237, 9.558, 12.115], [9.941, 9.301, 9.968], [4.233, 8.14, 10.002], [0.645, 5.744, 10.964], [2.064, 4.099, 7.555], [3.586, 9.485, 9.341], [3.186, 8.271, 12.409], [1.741, 9.798, 5.582], [8.651, 4.358, 10.714], [8.673, 8.107, 7.024], [3.147, 9.31, 7.78], [10.369, 7.08, 11.357], [5.841, 8.361, 12.2], [7.102, 8.944, 11.368], [3.262, 2.797, 5.516], [2.335, 5.307, 8.626], [7.196, 8.177, 9.965], [6.785, -0.041, 11.007], [6.016, 1.265, 11.547], [8.528, 8.799, 12.144], [0.245, 10.005, 6.116], [4.697, 2.198, 23.381], [0.979, 7.385, 17.892], [3.273, 0.227, 17.262], [2.255, 2.197, 23.441], [9.886, 0.332, 19.348], [3.405, 3.946, 23.016], [9.905, 7.446, 21.427], [1.793, 9.327, 17.974], [0.816, 5.696, 21.917], [9.946, 9.201, 23.377], [0.935, 0.708, 18.048], [3.201, 2.148, 19.011], [4.108, 8.952, 15.193], [5.859, 9.231, 19.715], [1.406, 9.406, 15.912], [9.945, 2.2, 23.379], [7.504, 2.198, 23.434], [3.404, 0.446, 23.014], [7.185, 0.449, 21.616], [6.002, 5.96, 19.782], [8.651, 3.948, 23.008], [4.352, 3.686, 19.423], [2.255, 9.194, 23.44], [0.818, 2.198, 21.911], [9.907, 0.454, 21.423], [2.077, 2.157, 17.301], [4.641, 0.419, 19.066], [8.563, 9.029, 19.629], [2.286, 1.492, 15.348], [9.868, 9.376, 17.574], [3.404, 7.445, 23.017], [5.881, 7.768, 17.627], [2.033, 5.674, 18.068], [6.066, 5.698, 21.907], [7.18, 3.949, 21.617], [8.651, 7.447, 23.009], [3.566, 7.023, 17.339], [7.439, 9.386, 17.997], [4.657, 0.449, 21.429], [8.153, -0.026, 16.039], [7.504, 5.699, 23.432], [4.698, 9.201, 23.386], [9.838, 7.493, 19.205], [4.656, 7.452, 21.43], [4.593, 7.478, 19.26], [8.654, 0.449, 23.006], [1.933, 0.447, 21.625], [0.82, 9.196, 21.91], [8.78, 5.745, 19.572], [9.933, 3.988, 19.246], [8.156, 3.613, 18.212], [6.067, 2.198, 21.908], [5.597, 4.288, 18.017], [9.727, 2.357, 16.493], [5.634, 2.147, 19.795], [1.931, 3.949, 21.63], [2.257, 5.696, 23.447], [4.7, 5.698, 23.383], [11.174, 9.171, 19.784], [7.505, 9.199, 23.435], [6.74, 7.598, 15.137], [3.367, 9.105, 19.257], [9.902, 3.954, 21.424], [4.653, 3.952, 21.427], [9.946, 5.697, 23.388], [10.593, 2.211, 19.86], [1.933, 7.442, 21.628], [7.633, 1.894, 16.793], [6.066, 9.199, 21.911], [7.294, 5.498, 18.303], [9.827, 2.648, 13.412], [7.182, 7.449, 21.618], [8.242, 0.867, 18.464], [8.016, 2.687, 13.218], [1.067, 1.838, 13.799], [8.345, 7.268, 17.529], [0.705, 5.672, 19.721], [9.906, 9.685, 15.66], [9.626, 5.31, 16.495], [6.0, 0.327, 17.653], [8.808, 5.348, 14.166], [4.97, 7.493, 15.885], [7.799, 3.617, 11.804], [5.1, 4.251, 16.18], [6.839, 5.334, 16.247], [7.943, 3.027, 14.976], [8.36, 6.57, 15.472], [1.036, 3.864, 17.934], [3.41, 5.59, 19.462], [10.425, 0.39, 14.306], [1.086, 3.569, 14.82], [4.532, 5.805, 15.114], [9.745, 3.821, 15.266], [2.854, -0.247, 15.231], [1.825, 2.097, 12.083], [3.361, 3.95, 16.987], [9.482, 8.035, 14.942], [2.448, 0.033, 13.441]]}, "run_times": ["melt and quench of 2 cells with the learned potential PET-MAD, 64 runs (170 atoms): 2,696 to 5,265 s each on 4 vCPUs (AMD EPYC, Intel Xeon).", "r²SCAN relaxation, 128 runs (170 atoms): 122 to 1,030 s each on 16 vCPUs (AMD EPYC, Intel Xeon).", "HSE06 single point, 4 runs (170 atoms): 577 to 1,175 s each on 16 vCPUs (Intel Xeon)."]}